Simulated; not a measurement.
{"formula": "CsK2TaPo4", "space_group": "I-42m", "property": "refractive index and optical absorption", "method": {"name": "r²SCAN with spin–orbit coupling, by independent particles, with the shift that would give HSE06's gap without the coupling, and without excitons, local fields or phonons", "program": "dft", "known_error": "In our tests it missed 15 measured gaps of compounds of Tl, Pb or Bi by 0.4 eV on average, mostly too low, and eight refractive indices were 4% too high."}, "notes": ["Each transition is smeared by 0.1 eV, which limits how well an onset is placed.", "The remaining notes are on the crystal's structure and ground state.", "One compound that might be among its lowest competing phases, Ta₂₁Po₁₃ (structure by analogy, space group P6mm, with 136 atoms in its primitive cell), went uncalculated, so the energy above the hull may be too low.", "Nearly all the compounds of Po from which the hull is built are copies of like elements' compounds, so a missing competing phase is likelier than usual.", "The ground state's two gaps alone don't show whether spin–orbit coupling has inverted the bands.", "Without spin–orbit coupling, the gap in r²SCAN+rVV10 of a compound of Pb, Bi or Po can be far wider than the real one, as it is in PbTe and Bi₂Te₃.", "With spin–orbit coupling a gap in r²SCAN+rVV10 is usually too narrow, unless the bands are inverted, so it needn't be nearer the real one than the gap without."], "structure": {"cell": {"a": 8.61, "c": 9.277}, "sites": [["Cs", "2a", 0, 0, 0], ["K", "4c", 0, 0.5, 0], ["Ta", "2b", 0, 0, 0.5], ["Po", "8i", 0.1818, 0.1818, 0.3312]], "relaxed_in": "r²SCAN+rVV10", "starting_structure": "a guess, made by putting other elements into another crystal's structure, with its cell estimated from like compounds, by learned potentials and a fit to DFT's volumes"}, "values": {"refractive_index_at_long_wavelengths": 2.55, "electronic_permittivity": 6.52, "refractive_index_at_589_nm": 2.9, "refractive_index_at_589_nm_by_polarisation": {"across c": 2.93, "along c": 2.83}, "birefringence_at_long_wavelengths": 0.037, "birefringence_at_589_nm": 0.107, "abbe_number": null, "onset_of_direct_absorption_at_1_per_μm_eV": 1.22, "onset_above_band_gap_eV": 0.05, "onset_of_direct_absorption_at_10_per_μm_eV": 1.96, "direct_absorption_at_589_nm_per_μm": 14, "efficiency_of_an_ideal_solar_cell_0.5_μm_thick_by_direct_absorption_percent": 31.5}, "ground_state": {"method": "r²SCAN+rVV10", "program": "dft", "energy_above_hull_meV_per_atom": 22, "magnetic_order": "none"}, "notes_on_the_results": {"notes": ["Every transition is moved up by 0.35 eV, which without the coupling would make the least direct gap 1.56 eV, as in HSE06. The coupling narrows r²SCAN's least direct gap by 0.39 eV, to 0.82 eV, which the shift makes 1.17 eV. It narrows r²SCAN's band gap by 0.39 eV, and the same change turns the 1.56 eV in HSE06 into 1.17 eV.", "Some polarisation reaches 1 per μm at 1.17 eV, and at 1.29 eV all of them do, a spread of 0.12 eV. By axis, it is first reached at 1.29 eV across c and 1.17 eV along c.", "Up to 8 eV, the mean ε₂, smoothed by 0.1 eV, has peaks of 6.8 at 3.1 eV, 6.0 at 3.9 eV and 6.8 at 6.2 eV.", "Light of 589 nm lies above the direct gap, so the index there is the real part of a complex one, which we haven't tested and which can change fast with the wavelength. The mean index doesn't rise from 656 nm to 486, where it is 2.90 and 2.67, so it has no Abbe number.", "Sunlight (AM1.5G) offers 41.6 mA/cm² above the band gap of 1.17 eV, of which a film 500 nm thick on a mirror, with no reflection at its front, absorbs 39.2. With only the radiative loss of a perfect absorber with that gap, a film's efficiency would be 31.5%.", "Without the coupling, by the same functional and shift, absorption would reach 1 per μm at 1.62 eV, which is 0.06 eV above its band gap of 1.56 eV; the spread between polarisations would be 0.20 eV; at 589 nm the absorption would be 9.0 per μm and the index 3.00; a film's efficiency would be 28.9%."]}, "run_times": {"this_property": ["r²SCAN single point, 2 runs (8 atoms): 15 s (3×3×3 k-mesh) and 33 s (5×5×5 k-mesh) on 4 vCPUs (Intel Xeon).", "r²SCAN single point with band energies, 2 runs (8 atoms, 3×3×3 k-mesh): 20 s (bands at 3 k-points) and 59 s (bands at 38 k-points) on 4 vCPUs (Intel Xeon).", "HSE06 single point with band energies (8 atoms, 75 k-points, bands at 2 k-points): 47 s on 16 vCPUs (AMD EPYC).", "r²SCAN+SOC single point with band energies (8 atoms, 3×3×3 k-mesh, with a search for the band edges over many further k-points): 2.3 min on 16 vCPUs (Intel Xeon).", "r²SCAN+SOC single point with independent-particle optics (8 atoms, 5×5×5 k-mesh, 15×15×15 k-mesh for the optics, 126 empty bands): 38 min on 32 vCPUs (Intel Xeon).", "r²SCAN single point with independent-particle optics (8 atoms, 5×5×5 k-mesh, 15×15×15 k-mesh for the optics, 63 empty bands): 3.3 min on 16 vCPUs (AMD EPYC).", "r²SCAN single point with independent-particle optics (8 atoms, 75 k-points, 63 empty bands, k·p interpolation between the k-points): 9.2 min on 4 vCPUs (Intel Xeon).", "Together these used 23 vCPU-hours."]}}